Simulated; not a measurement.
{"formula": "BaCaMgTe3", "space_group": "Cmcm", "property": "electric field gradients and quadrupole couplings", "method": {"name": "r²SCAN+rVV10", "program": "dft", "known_error": "In our tests on 74 crystals, 83 quadrupole couplings of various elements lay typically 10% from the measured ones, and within 25% four times in five, though small ones can be far off."}, "notes": ["The gradients are for atoms at rest. Vzz is the tensor's principal value of largest size. A coupling is the size of eQVzz/h, for the isotope's tabulated quadrupole moment Q (Stone, IAEA, INDC(NDS)-0833, 2021). A site's number counts its element's sites in the structure's order.", "Spin–orbit coupling is left out, which can move the gradients at and beside Te. In our tests it moved some heavy elements' by next to nothing, and Bi's in Bi₂Se₃ by over half.", "The remaining notes are on the crystal's structure and ground state.", "The gap in r²SCAN+rVV10 is typically 20 to 30% too narrow, by our tests.", "With spin–orbit coupling a gap in r²SCAN+rVV10 is usually too narrow, so it needn't be nearer the real one than the gap without."], "caution": "Some of these results are doubtful; see the notes after them.", "structure": {"cell": {"a": 4.603, "b": 15.197, "c": 11.706}, "sites": [["Ba", "4c", 0, 0.247, 0.25], ["Ca", "4a", 0, 0, 0], ["Mg", "4c", 0, 0.5295, 0.25], ["Te", "4c", 0, 0.9222, 0.25], ["Te", "8f", 0, 0.3612, 0.563]], "relaxed_in": "r²SCAN+rVV10", "starting_structure": "a calculated one from the Open Quantum Materials Database"}, "values": {"sites": {"Ba": {"Vzz_1e21_V_per_m2": -3.84, "asymmetry": 0.34, "isotope": "137Ba", "quadrupole_coupling_size_MHz": 21.9, "highest_NQR_line_MHz": 11.2}, "Ca": {"Vzz_1e21_V_per_m2": 0.157, "asymmetry": 0.73, "isotope": "43Ca", "quadrupole_coupling_size_MHz": 0.155, "highest_NQR_line_MHz": 0.031}, "Mg": {"Vzz_1e21_V_per_m2": -0.65, "asymmetry": 0.68, "Vzz_axis": "along c", "isotope": "25Mg", "quadrupole_coupling_size_MHz": 3.14, "highest_NQR_line_MHz": 0.876}, "Te1": {"Vzz_1e21_V_per_m2": -11.9, "asymmetry": 0.83}, "Te2": {"Vzz_1e21_V_per_m2": 9.17, "asymmetry": 0.01}}}, "ground_state": {"method": "r²SCAN+rVV10", "program": "dft", "energy_above_hull_meV_per_atom": 24, "magnetic_order": "none"}, "notes_on_the_results": {"notes": ["Where the asymmetry is near 1, Vzz's sign and axis say little."]}, "run_times": {"this_property": ["r²SCAN+rVV10 single point with electric field gradients (12 atoms, 96 k-points): 24 s on 4 vCPUs (AMD EPYC)."]}}